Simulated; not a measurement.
{"formula": "In3CrF6", "space_group": "R-3", "property": "relaxed structure and formation energy", "method": {"name": "r²SCAN+U (U = 1 eV on Cr)", "program": "dft", "known_error": "On oxides and halides with a U in our tests, it missed measured formation enthalpies by 0.03 eV per atom and volumes by 1% on average. Its competing phases and elements may have used any of our builds. Put on one zero, their energies agreed within 0.13 meV per atom in nine of ten, but about one magnetic run in fifty ended in another state."}, "notes": ["A learned potential took the relaxation's first steps, and DFT finished it. No distortion of lower symmetry was looked for, except any that an order of spins or orbitals brings, so the crystal may be unstable against one.", "The hull is built from a list of measured and predicted phases of these elements, in the same method. Most of those were relaxed by a learned potential and then loosely by DFT, which in a few left the potential's cell as it was.", "The energies of the metals with a U, and of O₂, F₂ and Cl₂, each have a shift that is fitted to measured formation enthalpies.", "In our tests on fluorides of Cr and Co, the method favoured the metal's higher valence by about 0.2 eV per metal atom, which bears on the energy above the hull.", "A label such as Cr1 counts that element's sites, in the structure's order.", "The formation energy is relative to tetragonal In, Cr's fitted energy and F₂'s fitted energy.", "In our tests on five chlorides and bromides, the gap in r²SCAN with a U was up to 1.5 eV too narrow. We have tested no fluoride, whose gap may be several eV too narrow.", "r²SCAN+U can choose the wrong magnetic order, or give one to a crystal that really has none."], "caution": "Some of these results are doubtful; see the notes after them.", "values": {"formation_energy_eV_per_atom": -2.328, "energy_above_hull_meV_per_atom": 20, "band_gap_eV": 1.51, "gap_is_direct": false, "least_direct_gap_eV": 1.53, "density_g_per_cm3": 5.15, "volume_Å3_per_atom": 16.46, "magnetic_order": "ferromagnetic", "kind_of_order_is_decided_in_this_method": false, "net_moment_μB_per_formula_unit": 3.0, "dimensions_of_bonding": 3, "is_polar": false, "nearest_neighbours_Å": {"Cr–F": 1.92, "In–F": 2.3}, "neighbours": {"In": "4 F at 2.30 to 2.85 Å [InF₄, all to one side, with angles of 74 to 127°; 1 more F at 2.97 Å]", "Cr1": "6 F at 1.93 Å [CrF₆ octahedron]", "Cr2": "6 F at 1.92 Å [CrF₆ octahedron]", "F1": "1 Cr at 1.92 Å and 2 In at 2.45 and 2.85 Å", "F2": "1 Cr at 1.93 Å and 2 In at 2.30 and 2.74 Å"}, "shortest_distances_of_other_pairs_Å": {"In–In": 3.22, "In–Cr": 3.6}, "lowest_mixture_of_other_formulas": [{"formula": "InF2", "space_group": "C2/c", "share_of_atoms": 0.45, "formation_energy_eV_per_atom": -2.512, "structure_is_from": "Alexandria"}, {"formula": "CrF3", "space_group": "R-3c", "share_of_atoms": 0.4, "formation_energy_eV_per_atom": -3.044, "structure_is_from": "the Materials Project"}, {"formula": "In", "share_of_atoms": 0.15}], "energy_above_that_mixture_meV_per_atom": 20}, "structure": {"cell": {"a": 8.914, "c": 14.353}, "sites": [["In", "18f", 0.0294, 0.2395, 0.2502], ["Cr", "3a", 0, 0, 0], ["Cr", "3b", 0, 0, 0.5], ["F", "18f", 0.0898, 0.2071, 0.5738], ["F", "18f", 0.0991, 0.8951, 0.9223]], "relaxed_in": "r²SCAN+U (U = 1 eV on Cr)", "before_relaxation": {"source": "a calculated one from the Alexandria database", "space_group": "R-3", "cell": {"a": 9.236, "c": 14.424}, "sites": [["In", "18f", 0.0251, 0.2397, 0.2501], ["Cr", "3a", 0, 0, 0], ["Cr", "3b", 0, 0, 0.5], ["F", "18f", 0.0848, 0.2026, 0.5757], ["F", "18f", 0.0973, 0.897, 0.9206]]}}, "notes_on_the_results": {"notes": ["The lowest orders that were compared lie within 1 meV per magnetic atom of each other, so in this method the crystal would order only below about 10 K, if at all, unless other pairs of spins couple more strongly.", "Through its 4 F, In shares an edge with 1 In, and corners with 2 In (In–F–In 113°) and 4 Cr. Through its 6 F, each Cr shares corners with 12 In.", "Another structure of this formula, one built by analogy with a form of Tl₃CrF₆, in space group Fm-3m, lies 74 meV per atom above the crystal.", "The relaxed crystal is itself among the listed phases, one from Alexandria.", "The magnetic order is undecided, since the lowest states are too close to rank with confidence.", "The gap depends on the order: in r²SCAN+U and on the same k-points, another state, with opposed spins and no net moment, has a gap that is 0.18 eV wider.", "Occupations of the d shells' natural orbitals, out of 1 for each spin, with U = 1 eV on Cr: Cr1, majority 0.98 × 3, 0.25 × 2 and minority 0.20 × 2, 0.08 × 3; Cr2, majority 0.98 × 3, 0.25 × 2 and minority 0.20 × 2, 0.08 × 3.", "The band gap runs from the top of the valence bands at Γ in the minority spin to the bottom of the conduction bands at Γ in the other. The least direct gap within one spin lies at Γ."]}, "run_times": {"relaxation_and_ground_state": ["The learned potential PET-OMat, first guess at the structure, which DFT may not use (20 atoms): 10 s on 4 vCPUs (AMD EPYC).", "r²SCAN+U single point, 3 runs (20 atoms, 32 k-points, spin-polarised): from 10 s (light settings) to 17 s on 4 vCPUs (AMD EPYC), summing to 41 s.", "r²SCAN+U single point, 5 runs (spin-polarised, light settings): from 11 s (40 atoms, 16 k-points) to 30 s (80 atoms, 8 k-points) on 16 vCPUs (AMD EPYC), summing to 94 s.", "r²SCAN+U relaxation, 5 runs (spin-polarised): from 19 s (20 atoms, 162 k-points, 2 steps) to 80 s (40 atoms, 108 k-points, 2 steps) on 16 vCPUs (AMD EPYC), summing to 2.7 min.", "r²SCAN+U single point (20 atoms, 32 k-points, light settings): 1.8 min on 4 vCPUs (AMD EPYC).", "r²SCAN+U single point with band energies, 2 runs (20 atoms, 6×6×6 k-mesh, spin-polarised): 17 s (bands at 3 k-points) and 33 s (bands at 52 k-points) on 16 vCPUs (AMD EPYC).", "Together these used 92 vCPU-minutes."]}}